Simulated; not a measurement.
{"formula": "Mn3NiAl4", "space_group": "Pmmm", "property": "magnetocrystalline anisotropy and orbital moments", "method": {"name": "r²SCAN with spin–orbit coupling, in the projected form, by second variation, summed by tetrahedra", "program": "dft", "known_error": "On 20 ferromagnetic metals in our tests, given their measured structures and orders, it had the measured easy direction for 16 and the anisotropy constant within a factor of two for 10, but another order can reverse its sign. r²SCAN has no unique form for spins that can tilt. On 60 random magnets with small cells, in the DFT code but with smearing, older PAW data and coarser k-meshes, the spin–orbit part in its multicollinear form, which we trust less, differed from the projected form's by a median of 21%, and had the other sign for 6. In the projected form, second variation came within 10% of self-consistent runs for 56 of the 58 of those that had both."}, "notes": ["The anisotropy is for 0 K, and includes the dipolar energy. We haven't tested the orbital moments against measurements.", "The remaining notes are on the crystal's structure and ground state.", "r²SCAN can give a metal moments that are too large, or that the real one lacks, and can choose the wrong order.", "r²SCAN's large moments on Mn made several metals' volumes over 5% too large in our tests."], "structure": {"cell": {"a": 3.333, "b": 3.968, "c": 7.968}, "sites": [["Mn", "1a", 0, 0, 0], ["Mn", "2r", 0, 0.5, 0.2504], ["Ni", "1c", 0, 0, 0.5], ["Al", "1f", 0.5, 0.5, 0], ["Al", "1h", 0.5, 0.5, 0.5], ["Al", "2s", 0.5, 0, 0.2572]], "relaxed_in": "r²SCAN", "starting_structure": "a calculated one from the Alexandria database"}, "values": {"anisotropy_constant_MJ_per_m3": 0.0075, "anisotropy_energy_meV_per_magnetic_atom": 0.0016, "easy_axis": "b", "hard_axis": "c", "direction_is_clear_of_the_k_point_error": false, "orbital_moments_μB": {"spins along b": {"Mn1": 0.012, "Mn2": 0.016, "Ni": 0.027}, "spins along a": {"Mn1": 0.021, "Mn2": 0.016, "Ni": 0.018}}}, "ground_state": {"method": "r²SCAN", "program": "dft", "energy_above_hull_meV_per_atom": 43, "magnetic_order": "antiferromagnetic"}, "notes_on_the_results": {"notes": ["In the calculated order, spins are parallel out to 2.81 Å, and opposed in all of the Mn1–Mn1 pairs at 3.33 Å and in all of the Mn2–Mn2 pairs at 3.33 Å. An element's sites are numbered as they come in the structure. The real crystal's pattern can be another.", "Spin–orbit coupling is added to the collinear state by second variation. In r²SCAN the spin moments within atomic spheres are Mn1 ±3.04, Mn2 ±2.98, Ni ±0.33 μB. The magnetic atoms are taken to be those of Mn1 and Mn2.", "The easiest direction comes out as b. Spins along a cost 0.0016 meV per magnetic atom more, and along c, the hardest, 0.0158. The barrier between the first two is K = 0.0075 MJ/m³, to within about 0.0064 from the k-points and how they are summed. K is too near its error, so which direction is easier isn't settled.", "In meV per magnetic atom, the energy along a less that along b is made of −0.113 from spin–orbit coupling in second variation with smearing, −0.001 from removing the smearing and +0.115 from the dipolar fields between the atoms (without a sample's shape). Half the change in each element's spin–orbit energy is Mn −0.099, Ni −0.014, Al +0.001. That splits what two elements cause together equally between them, and would add up to the first part if second order were exact.", "Orbital moments are means over a site's atoms, projected on orthogonalised (Löwdin) atomic orbitals, in second variation, and positive where parallel to the atom's spin.", "The dipolar part is summed over the spin density of the run without spin–orbit coupling. It leaves out each atom's field on itself, taking an atom to be all the points that lie nearest to it. With touching spheres as the atoms, it would be +0.112 meV per magnetic atom, in place of +0.115.", "In its projected form, r²SCAN sees the spin density only along the direction that is being tested, so a tilt of the spins away from that direction has no exchange field.", "The finest k-mesh has 2,000 points. The directions' energies are summed on it by tetrahedra, which have no smearing but converge more slowly with the k-mesh. The density, the spin and orbital moments and the elements' shares have a Gaussian smearing of 0.1 eV. The PAW data and the cutoff, of 528 eV, are the defaults of the DFT code.", "The remaining notes are on the crystal's structure and ground state.", "Another structure of this formula, one built by analogy with a form of Fe₃NiAl₄, in space group P4/mmm, lies 38 meV per atom below the crystal."]}, "run_times": {"this_property": ["r²SCAN single point (16 atoms, 250 k-points, spin-polarised): 37 s on 8 vCPUs (Intel Xeon).", "NumPy and SciPy, dipolar sum over the spin density: 11 s on 8 vCPUs (Intel Xeon).", "r²SCAN single point with force-theorem magnetic anisotropy, continued from the converged state (16 atoms, 250 k-points, 2,000-point k-mesh for the non-self-consistent bands, spin-polarised): 9.2 min on 8 vCPUs (Intel Xeon).", "Together these used 80 vCPU-minutes."]}}